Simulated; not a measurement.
{"title": "Selective deposition: binding and first reactions of Co(iPr-amd)₂ [bis(N,N'-diisopropylacetamidinato)cobalt] on bare Co(0001)", "notation": "A star marks what is bound to the surface. iPr-amd is N,N'-diisopropylacetamidinato.", "series": [{"series": "Selective deposition: Co(iPr-amd)₂ [bis(N,N'-diisopropylacetamidinato)cobalt] on each surface", "what_changes": "the surface"}, {"series": "Selective deposition: each precursor on bare Co(0001)", "what_changes": "the precursor"}], "method": {"slab": "The slab was cut from the bulk crystal, with 4 atomic layers. The lowest 2 are held at the bulk's places. Its pattern was then repeated in a wider cell. For this record DFT relaxed all but the 56 held atoms of the slab's 112 (Co₁₁₂), in a periodic cell of 13.03 by 13.03 Å at 120° (1.47 nm²) that is 27.5 Å high.", "dft": "Plane-wave PAW DFT in our DFT code, with a cutoff of 510 eV (around which the plane waves fade out), a 3×3 mesh of k-points shifted from Γ by 0.5 and 0.5 of a step, Gaussian smearing of 0.2 eV and a dipole correction. Each gas is one molecule in a box, at the same cutoff. Structures were converged on r²SCAN+rVV10's own forces, to 0.03 eV/Å unless a doubt says otherwise, by our optimiser, in which a learned potential only chooses the next point. Each energy is then a single point with a search for lower electronic states, magnetic ones included. That search keeps the slab's magnetic order.", "search_for_poses": "Poses of the whole molecule were proposed by the learned potential PET-MAD-S 1.6.0, the learned potential PET-OMat-S 1.0.0 and another learned potential, from 320 starts and by brief heating. DFT relaxed 7 of the lowest. The bound state is the lowest that stayed whole, of those and of the reactions' own starts, and a lower one may exist.", "search_for_reactions": "The sorts of reaction were chosen by rule, from the molecule's groups and the face's sites. Each was searched with the potential PET-OMat (PET-OMat-S 1.0, learned from PBE with spin), with D3(BJ) added, from many docked starts at a few sites of each kind and from the lowest poses, by climbing from half-made bonds and by driving them. DFT followed the likeliest paths of the likeliest sorts, going by their tops and by how firmly their products are held. A product is its own path's, and a lower one may lie at another site. A saddle has a negative curvature in DFT, and was followed down on both sides. No barrier was searched for between the gas, the bound state and a path's own start. A lower path, or another reaction altogether, may exist.", "warnings": "The optimiser's points go through the program's interface for dynamics, which can warn of a trajectory's energy whenever the search jumps to an unrelated structure. A real change of electronic state at a given structure shows against its single point, and is then listed as a doubt.", "states": "All of these are r²SCAN+rVV10's, unless a key names another method. An atom's number is its place in the cell, and a bonded neighbour is any atom within about 1.3 times the sum of the covalent radii, which at a saddle can be a mere contact. Energies count from the surface before the step, with any arriving gas far away. An imaginary wavenumber is from DFT's curvature along a direction that the optimiser's model gave, so its size is a lower limit. Atoms' moments are Hirshfeld's. Where a molecule has no bound empty level, its LUMO is a state of its box. A d band's centre is taken from 10 eV below the Fermi level to 5 eV above. The dipole is the whole cell's, and is positive where its positive end is on top. Lists of vibrations hold the other atoms still, and so can give a smaller imaginary one. Positions are those of the molecule and the atoms that hold it, with the vacuum along +z."}, "known_errors": ["This method's transition states missed our check against measurements: r²SCAN+rVV10 put 18 of 19, mostly of small molecules on silicon and metals, lower against the gas than experiments do, and was off by 0.38 eV on average (76% of their mean size, or 3.7 decades in a rate at 250 °C), and rev-vdW-DF2 by 0.30 eV (59%). A second check judged r²SCAN+rVV10's mean errors by pass marks that we fixed beforehand. Its measurements are mostly of small molecules, and its desorptions mostly of weakly bound ones, near 200 K. The 55 free-energy barriers to desorption from metals were 22% off, mostly too high, which passes, but is no better than guessing one value for all (rev-vdW-DF2 was 30% off, mostly too low, and misses). Without Au and Ag r²SCAN+rVV10's error is 32%, which would miss. The 31 on bare oxides and graphite were 18% off, which passes (rev-vdW-DF2 was 29% off, and misses). The 20 prefactors of desorption were 1.5 decades off, mostly too high, which only just passes, but is no better than guessing one value for all. The 16 free-energy barriers to a first reaction on metals were 26% off, mostly too low, which misses (rev-vdW-DF2 was 26% off, mostly too low, and misses). The 14 free-energy barriers to a layer's decomposition on metals were 51% off, mostly too high, which misses, and is no better than guessing one value for all (rev-vdW-DF2 was 50% off, and misses). The worst was four times too high, in a perfect layer that left its fragments no free site, and 3 more layers gave no value. The 10 chances that a precursor reacts at a collision were 4.2 decades off, too high in 8, which misses, and is no better than guessing one value for all (rev-vdW-DF2 was 4.0 decades off, too high in 8, and misses). About half of those references are our estimates from the dose that saturates a face, whereas the calculation is for its best site. The 12 chances that H₂ or CH₄ reacts at a collision with a metal were 1.6 decades off, too high in 12, which passes (rev-vdW-DF2 was 1.0 decades off, too high in 10, and passes). The 43 full layers' densities were 27% off, which misses. On metals the outcome was right for 42 of 43 molecules that react on heating, and 18 of 27 that leave whole, which misses. Another 5 of its slowest cases hadn't ended. No rate was checked for a precursor of Mo, Ru or Hf, on a native oxide, or for any precursor on a layer.", "In r²SCAN+rVV10, 39 bound states moved by 0.02 eV on average (1% of the binding), and by 0.2 eV at most. The tops of 34 fastest reactions moved by 0.11 eV (11% of the barrier): four were lower by 0.1 to 0.5 eV, and three were higher, the worst by 0.8 and 1.2 eV. Once a slower reaction's top fell by 0.5 eV, which made it the fastest. Both searches share their potentials and their rules for sites, so they can miss the same path.", "Four cases with cobalt's spin, three of them on its oxide, were repeated in VASP as r²SCAN+rVV10 single points. Of their 14 energies, 12 agree within 0.03 eV (by 1% of their mean size, on average). The other two are 0.4 and 1.1 eV higher in VASP (32% and 24%), which kept another spin in the first, and probably another electronic state in the second. Two repeats on the metal didn't finish.", "Outside the rates, energies are electronic ones, extrapolated to no smearing, with no zero-point, thermal or entropy terms and no spin–orbit coupling. They hold for this slab and coverage, and the slab's size wasn't varied for this case.", "The face is one ideal slab, without steps, defects or impurities other than any that its description names, and it carries one such molecule in each cell.", "These are calculated steps on ideal slabs, and no forecast of whether or where a film grows, even where the methods agree. A rule that we built on such steps called 22 of 50 published cases of selective deposition rightly (44%), where always saying “no selectivity” gets 25."], "doubts": ["Some of these results are doubtful; see the notes after them."], "binding": {"value": {"quantity": "adsorption energy, which is negative where it binds. With its sign turned it's the barrier to desorption, if none lies in the way of adsorption", "eV": {"r²SCAN+rVV10": -3.04, "optB88-vdW": -3.03, "rev-vdW-DF2": -2.78, "RPBE": 1.21}, "agreement": "The slab's 3 methods with dispersion agree on the sign, and span 0.26 eV, or 9% of r²SCAN+rVV10's value. RPBE, without dispersion, has the opposite sign to r²SCAN+rVV10."}, "relaxed_poses_above_the_lowest_in_r²SCAN+rVV10_eV": "0.00, 0.17, 0.26, 0.35, 0.42, 1.48, 1.66. These are the relaxations' own energies, before any search for a lower magnetic state.", "held_by": "4 bonds between its Co and the face's Co and 2 bonds between its N and the face's Co", "shortest_distances_Å": {"its Co to the face's Co": 2.42, "its N to the face's Co": 2.03}, "its_most_stretched_bond": "Co–N, by 31%", "states": {"the surface alone": {"bonded_neighbours_Å": {"Co87": "9 Co at 2.39 to 2.46", "Co88": "9 Co at 2.39 to 2.46"}, "bader_charges_e": {"Co87": -0.02, "Co88": -0.02}, "moments_muB": {"cell": 200.28, "Co87": 1.8, "Co88": 1.8}, "work_function_eV": 5.1, "d_band_centres_from_the_fermi_level_eV": {"Co87": -1.72, "Co88": -1.72}, "cell's_moment_by_method_muB": {"r²SCAN+rVV10": 200.3, "rev-vdW-DF2": 186.0, "optB88-vdW": 185.2, "RPBE": 188.1}, "dipole_e_Å": 0.04}, "the free molecule": {"bonded_neighbours_Å": {"Co113": "N147 2.00, N120 2.00, N117 2.00, N144 2.00"}, "bader_charges_e": {"Co113": 1.18}, "moments_muB": {"molecule": 3.0, "Co113": 2.57}, "homo_lumo_gap_eV": {"r²SCAN+rVV10": 2.3}}, "the bound molecule": {"bonded_neighbours_Å": {"Co87": "10 Co at 2.35 to 2.53", "Co88": "10 Co at 2.36 to 2.53", "Co113": "N144 1.99, N117 2.01, Co88 2.42, Co87 2.42, Co85 2.66, Co91 2.78"}, "bader_charges_e": {"Co87": -0.04, "Co88": -0.02, "Co113": 0.77, "sum over the atoms from the gas": -0.38}, "moments_muB": {"cell": 202.94, "Co87": 1.82, "Co88": 1.82, "Co113": 2.13}, "work_function_eV": 3.51, "dipole_e_Å": 1.34}}, "vibrations": {"method": "r²SCAN+rVV10, harmonic, with imaginary wavenumbers written as negative", "moving_atoms": "C16H34CoN4", "zero_point_energy_less_the_reactants_eV": 0.02, "wavenumbers_per_cm": [3121, 3114, 3109, 3109, 3106, 3102, 3098, 3097, 3094, 3090, 3089, 3088, 3081, 3080, 3072, 3059, 3059, 3055, 3050, 3049, 3022, 3019, 3009, 3007, 3004, 2996, 2994, 2974, 2968, 2939, 2925, 2924, 2918, 2738, 1602, 1602, 1497, 1496, 1495, 1490, 1488, 1488, 1485, 1483, 1475, 1472, 1472, 1468, 1464, 1459, 1458, 1453, 1448, 1437, 1437, 1432, 1397, 1395, 1394, 1390, 1385, 1382, 1380, 1373, 1372, 1370, 1360, 1355, 1352, 1334, 1323, 1319, 1307, 1304, 1264, 1245, 1192, 1182, 1176, 1164, 1150, 1143, 1135, 1134, 1125, 1123, 1117, 1103, 1040, 1030, 1026, 1025, 998, 980, 970, 953, 950, 942, 932, 929, 918, 914, 906, 902, 874, 873, 828, 807, 799, 796, 679, 646, 628, 601, 563, 556, 496, 490, 474, 465, 433, 427, 410, 408, 392, 382, 350, 346, 331, 316, 315, 303, 297, 292, 281, 278, 266, 257, 252, 243, 230, 219, 213, 206, 194, 184, 177, 164, 156, 143, 140, 125, 122, 120, 106, 97, 87, 82, 77, 71, 68, 52, 45, 36, 33]}, "positions_Å": "Co85 -4.16 8.34 12.33; Co87 -2.33 6.69 11.96; Co88 -1.87 9.17 11.97; Co91 -0.01 7.52 12.31; Co113 -2.15 7.94 14.02; C114 -0.24 5.08 14.70; C115 0.19 6.41 15.26; C116 -0.44 6.61 16.65; N117 -0.22 7.52 14.36; C118 0.23 8.76 14.84; C119 1.68 8.91 15.23; N120 -0.68 9.67 14.94; C121 -0.34 11.02 15.41; C122 -0.01 11.01 16.91; C123 -1.50 11.97 15.17; H124 -1.30 5.10 14.43; H125 -0.08 4.27 15.41; H126 0.38 4.82 13.82; H127 1.28 6.42 15.35; H128 -0.10 5.82 17.33; H129 -0.17 7.57 17.08; H130 -1.53 6.56 16.57; H131 1.83 8.61 16.27; H132 2.30 8.26 14.60; H133 2.02 9.93 15.11; H134 0.52 11.39 14.84; H135 0.16 12.04 17.25; H136 -0.85 10.61 17.47; H137 0.87 10.43 17.14; H138 -2.33 11.76 15.84; H139 -1.18 13.01 15.33; H140 -1.88 11.90 14.14; C141 -3.72 9.50 16.54; C142 -4.26 9.65 15.12; C143 -5.66 10.26 15.16; N144 -4.06 8.38 14.36; C145 -4.64 7.23 14.92; C146 -6.11 7.24 15.25; N147 -3.84 6.24 15.11; C148 -4.36 4.98 15.66; C149 -3.38 3.84 15.44; C150 -4.64 5.13 17.16; H151 -3.79 10.44 17.08; H152 -4.31 8.76 17.09; H153 -2.68 9.18 16.53; H154 -3.62 10.36 14.58; H155 -6.19 10.17 14.20; H156 -6.29 9.81 15.92; H157 -5.58 11.33 15.36; H158 -6.53 6.24 15.19; H159 -6.28 7.62 16.26; H160 -6.65 7.88 14.55; H161 -5.30 4.72 15.14; H162 -3.84 2.89 15.74; H163 -2.47 3.99 16.03; H164 -3.11 3.74 14.39; H165 -3.72 5.42 17.67; H166 -5.39 5.88 17.37; H167 -4.98 4.18 17.57"}, "reactions": [{"sort": "scission of one of its C–H bonds", "equation": "Co(iPr-amd)₂ → C₁₆H₃₃CoN₄* + H*, by C–H scission", "reacting_bonds": {"where_the_path's_search_began": "at a C bonded to one C and three H, over one Co atom", "bonds_to_break": ["C146–H160"], "pairs_that_the_search_drew_together": ["H160–Co101", "C146–Co101"]}, "outcome": "One saddle was found on the path. The product has a lower form, which a learned potential found and DFT relaxed, and the way to it wasn't calculated. The reaction energy is that form's.", "doubts": ["Some of these results are doubtful; see the notes after them."], "values": [{"quantity": "barrier, from the bound molecule to the highest saddle", "eV": {"r²SCAN+rVV10": 0.39, "optB88-vdW": 0.52, "rev-vdW-DF2": 0.25, "RPBE": 1.33}, "agreement": "The slab's 3 methods with dispersion span 0.27 eV, or 69% of r²SCAN+rVV10's value."}, {"quantity": "energy of the highest saddle, from the reactants apart", "eV": {"r²SCAN+rVV10": -2.65, "optB88-vdW": -2.5, "rev-vdW-DF2": -2.53, "RPBE": 2.54}, "agreement": "The slab's 3 methods with dispersion agree on the sign, and span 0.15 eV, or 6% of r²SCAN+rVV10's value. RPBE, without dispersion, has the opposite sign to r²SCAN+rVV10."}, {"quantity": "reaction energy with all the products on the surface, from the reactants apart", "eV": {"r²SCAN+rVV10": -3.36, "optB88-vdW": -3.07, "rev-vdW-DF2": -3.02, "RPBE": 1.77}, "agreement": "The slab's 3 methods with dispersion agree on the sign, and span 0.34 eV, or 10% of r²SCAN+rVV10's value. RPBE, without dispersion, has the opposite sign to r²SCAN+rVV10."}], "states": [{"state": "the path's start", "is": "a minimum", "energy_eV": -2.98, "lengths_Å": {"C146–H160": 1.09, "H160–Co101": 2.83, "C146–Co101": 3.01}, "bonded_neighbours_Å": {"Co101": "9 Co at 2.35 to 2.55", "C146": "H160 1.09, H158 1.09, H159 1.09, C145 1.51", "H160": "C146 1.09"}, "bader_charges_e": {"Co101": 0.0, "C146": -0.01, "H160": 0.03, "sum over the atoms from the gas": -0.87}, "moments_muB": {"cell": 202.89, "Co101": 1.83, "C146": -0.01, "H160": -0.01}, "work_function_eV": 3.16, "dipole_e_Å": 1.62, "other_bonds_since_the_reactants": "Co87–N120, Co88–N117, Co88–C118, Co91–Co113, Co91–N120, Co96–Co113, Co96–N144, Co106–Co113 and 1 more formed, and Co113–N120 and Co113–N147 parted"}, {"state": "the saddle", "is": "a saddle", "energy_eV": -2.65, "lengths_Å": {"C146–H160": 1.44, "H160–Co101": 1.6, "C146–Co101": 2.17}, "imaginary_wavenumber_per_cm": 885, "bonded_neighbours_Å": {"Co101": "H160 1.60, C146 2.17, C145 2.27, 9 Co at 2.47 to 2.56", "C146": "H159 1.08, H158 1.09, C145 1.46, Co101 2.17", "H160": "Co101 1.60"}, "bader_charges_e": {"Co101": 0.08, "C146": -0.13, "H160": -0.08, "sum over the atoms from the gas": -1.2}, "moments_muB": {"cell": 202.63, "Co101": 1.4, "C146": -0.01, "H160": -0.02}, "work_function_eV": 3.22, "dipole_e_Å": 1.57, "other_bonds_since_the_reactants": "Co87–N120, Co88–N117, Co88–C118, Co91–Co113, Co91–N120, Co96–Co113, Co96–N144, Co101–C145 and 2 more formed, and Co113–N120 and Co113–N147 parted"}, {"state": "the path's end", "is": "a minimum", "energy_eV": -3.08, "lengths_Å": {"C146–H160": 2.32, "H160–Co101": 1.73, "C146–Co101": 2.13}, "bonded_neighbours_Å": {"Co101": "H160 1.73, C146 2.13, 9 Co at 2.47 to 2.60", "C146": "H159 1.08, H158 1.08, C145 1.41, Co101 2.13", "H160": "Co105 1.67, Co92 1.69, Co101 1.73"}, "bader_charges_e": {"Co101": 0.2, "C146": -0.16, "H160": -0.32, "sum over the atoms from the gas": -1.48}, "moments_muB": {"cell": 202.85, "Co101": 1.63, "C146": -0.01, "H160": -0.01}, "work_function_eV": 3.32, "dipole_e_Å": 1.49, "other_bonds_since_the_reactants": "Co87–N120, Co88–N117, Co88–C118, Co91–Co113, Co91–N120, Co92–H160, Co96–Co113, Co96–N144 and 3 more formed, and Co113–N120 and Co113–N147 parted"}, {"state": "the settled product", "bonded_neighbours_Å": {"Co101": "C146 2.10, C145 2.33, 9 Co at 2.43 to 2.56", "C146": "H159 1.08, H158 1.09, C145 1.42, Co101 2.10", "H160": "Co85 1.70, Co92 1.77, Co105 1.77"}, "bader_charges_e": {"Co101": 0.1, "C146": -0.18, "H160": -0.37}, "moments_muB": {"cell": 203.14, "Co101": 1.64, "C146": -0.01, "H160": 0.0}, "work_function_eV": 3.24, "dipole_e_Å": 1.56}], "vibrations_at_its_top": {"method": "r²SCAN+rVV10, harmonic, with imaginary wavenumbers written as negative", "moving_atoms": "C16H34Co2N4", "zero_point_energy_less_the_reactants_eV": -0.19, "wavenumbers_per_cm": [3174, 3160, 3130, 3128, 3117, 3116, 3115, 3110, 3102, 3096, 3095, 3093, 3092, 3090, 3086, 3062, 3056, 3056, 3042, 3034, 3023, 3019, 3018, 3016, 3001, 2985, 2950, 2935, 2917, 2901, 2896, 2875, 2780, 1649, 1505, 1498, 1492, 1490, 1483, 1482, 1479, 1478, 1476, 1471, 1469, 1464, 1460, 1456, 1452, 1440, 1438, 1434, 1431, 1403, 1396, 1389, 1384, 1383, 1377, 1372, 1368, 1364, 1362, 1348, 1346, 1343, 1327, 1321, 1317, 1315, 1307, 1277, 1263, 1221, 1179, 1175, 1170, 1157, 1139, 1135, 1132, 1129, 1128, 1116, 1112, 1110, 1094, 1078, 1020, 1007, 1004, 972, 971, 960, 955, 941, 926, 923, 916, 914, 909, 904, 889, 873, 869, 843, 826, 813, 775, 667, 659, 608, 583, 556, 531, 500, 489, 485, 455, 447, 440, 432, 409, 405, 401, 393, 371, 360, 348, 338, 326, 316, 306, 276, 269, 267, 251, 251, 239, 229, 219, 215, 209, 206, 204, 202, 197, 187, 184, 179, 171, 157, 155, 143, 141, 133, 129, 120, 116, 103, 101, 90, 73, 72, 60, 53, 31, -887]}, "positions_Å": {"the saddle": "Co87 -2.33 6.69 12.08; Co88 -1.84 9.27 12.41; Co91 -0.04 7.45 12.19; Co96 2.36 8.24 12.16; Co101 4.70 9.13 12.22; Co106 0.48 9.92 11.89; Co110 2.77 10.81 12.25; Co113 0.71 8.88 14.00; C114 -0.59 11.64 15.05; C115 -1.52 10.48 15.29; C116 -1.43 10.07 16.76; N117 -1.15 9.32 14.43; C118 -2.05 8.31 14.23; C119 -3.40 8.31 14.91; N120 -1.49 7.07 13.82; C121 -1.38 6.00 14.86; C122 -2.64 5.18 15.12; C123 -0.84 6.52 16.19; H124 0.45 11.32 15.13; H125 -0.78 12.44 15.78; H126 -0.72 12.09 14.05; H127 -2.54 10.79 15.04; H128 -1.70 10.92 17.39; H129 -2.09 9.24 17.01; H130 -0.41 9.77 17.00; H131 -3.34 7.94 15.94; H132 -3.85 9.30 14.93; H133 -4.08 7.65 14.37; H134 -0.65 5.30 14.43; H135 -2.38 4.36 15.79; H136 -3.43 5.77 15.58; H137 -3.04 4.75 14.20; H138 -1.64 6.97 16.79; H139 -0.43 5.69 16.77; H140 -0.06 7.27 16.06; C141 2.06 5.94 14.74; C142 3.01 7.10 14.96; C143 3.13 7.40 16.45; N144 2.57 8.31 14.21; C145 3.51 9.35 14.14; C146 4.94 9.14 14.38; N147 2.97 10.64 14.12; C148 3.48 11.61 15.10; C149 2.86 12.97 14.90; C150 3.21 11.11 16.53; H151 2.08 5.24 15.58; H152 1.05 6.29 14.59; H153 2.36 5.33 13.86; H154 4.00 6.78 14.57; H155 3.86 8.18 16.66; H156 2.16 7.72 16.85; H157 3.44 6.50 16.99; H158 5.45 10.01 14.78; H159 5.22 8.23 14.89; H160 5.86 8.92 13.30; H161 4.57 11.74 14.98; H162 3.05 13.61 15.77; H163 1.78 12.92 14.74; H164 3.31 13.50 14.05; H165 2.14 10.99 16.69; H166 3.70 10.16 16.72; H167 3.59 11.83 17.25", "the settled product": "Co85 8.87 8.33 12.00; Co87 -2.30 6.74 12.14; Co91 -0.02 7.48 12.24; Co92 7.00 9.95 12.03; Co96 2.34 8.23 12.22; Co101 4.71 9.16 12.11; Co105 6.56 7.50 12.01; Co106 0.43 9.92 11.92; Co110 2.74 10.78 12.21; Co113 1.06 9.50 14.08; C114 -1.31 11.53 15.25; C115 -1.10 10.18 15.90; C116 0.01 10.19 16.95; N117 -0.75 9.14 14.91; C118 -1.61 8.20 14.65; C119 -3.00 8.20 15.24; N120 -1.23 7.10 13.87; C121 -1.06 5.89 14.77; C122 -2.32 5.09 15.09; C123 -0.36 6.25 16.08; H124 -0.44 11.83 14.66; H125 -1.50 12.30 16.00; H126 -2.16 11.50 14.56; H127 -2.03 9.90 16.41; H128 -0.16 10.98 17.68; H129 0.07 9.23 17.46; H130 0.98 10.37 16.47; H131 -2.99 7.99 16.31; H132 -3.49 9.16 15.09; H133 -3.61 7.44 14.73; H134 -0.40 5.23 14.19; H135 -2.95 4.93 14.21; H136 -2.01 4.10 15.46; H137 -2.93 5.56 15.87; H138 -1.05 6.74 16.77; H139 0.00 5.34 16.56; H140 0.49 6.92 15.91; C141 2.56 5.83 14.76; C142 3.38 7.10 14.90; C143 3.57 7.45 16.38; N144 2.80 8.26 14.17; C145 3.62 9.40 14.15; C146 5.03 9.40 14.17; N147 2.82 10.55 14.22; C148 3.32 11.68 15.05; C149 2.26 12.75 15.17; C150 3.76 11.24 16.45; H151 3.15 5.01 14.34; H152 2.17 5.49 15.72; H153 1.69 5.99 14.11; H154 4.38 6.90 14.47; H155 4.20 8.32 16.52; H156 2.59 7.65 16.83; H157 4.02 6.60 16.90; H158 5.52 10.34 14.44; H159 5.56 8.53 14.54; H160 7.53 8.58 13.02; H161 4.19 12.12 14.54; H162 1.43 12.42 15.80; H163 1.86 13.04 14.19; H164 2.69 13.65 15.62; H165 2.94 10.75 16.98; H166 4.61 10.56 16.43; H167 4.05 12.12 17.02"}, "notes_on_the_results": {"doubts": ["In the saddle the molecule comes within 2.3 Å of its periodic image, so the values are those of a crowded layer."]}}, {"sort": "scission of its Co–iPr-amd bond", "equation": "Co(iPr-amd)₂ → Co(iPr-amd)* + iPr-amd*", "reacting_bonds": {"where_the_path's_search_began": "over one Co atom", "bonds_to_break": ["Co113–N117", "Co113–N120"], "pairs_that_the_search_drew_together": ["Co113–Co85", "N117–Co85"]}, "outcome": "One saddle was found on the path. The product has a lower form, which a learned potential found and DFT relaxed, and the way to it wasn't calculated. The reaction energy is that form's.", "doubts": ["Some of these results are doubtful; see the notes after them."], "values": [{"quantity": "barrier, from the bound molecule to the highest saddle", "eV": {"r²SCAN+rVV10": 0.2, "optB88-vdW": 0.34, "rev-vdW-DF2": 0.31, "RPBE": 0.3}, "agreement": "The slab's 3 methods with dispersion span 0.14 eV, or 70% of r²SCAN+rVV10's value."}, {"quantity": "energy of the highest saddle, from the reactants apart", "eV": {"r²SCAN+rVV10": -2.84, "optB88-vdW": -2.69, "rev-vdW-DF2": -2.47, "RPBE": 1.51}, "agreement": "The slab's 3 methods with dispersion agree on the sign, and span 0.37 eV, or 13% of r²SCAN+rVV10's value. RPBE, without dispersion, has the opposite sign to r²SCAN+rVV10."}, {"quantity": "reaction energy with all the products on the surface, from the reactants apart", "eV": {"r²SCAN+rVV10": -3.66, "optB88-vdW": -3.68, "rev-vdW-DF2": -3.49, "RPBE": -0.06}, "agreement": "The slab's 3 methods with dispersion agree on the sign, and span 0.19 eV, or 5% of r²SCAN+rVV10's value. RPBE, without dispersion, has the same sign as r²SCAN+rVV10."}], "states": [{"state": "the saddle", "is": "a saddle", "energy_eV": -2.84, "lengths_Å": {"Co113–N117": 3.8, "Co113–N120": 2.54, "Co113–Co85": 3.46, "N117–Co85": 2.13}, "imaginary_wavenumber_per_cm": 51, "bonded_neighbours_Å": {"Co85": "N117 2.13, 9 Co at 2.41 to 2.66", "Co113": "N147 2.01, N144 2.11, Co109 2.23, Co104 2.51, Co105 2.60, Co108 2.72", "N117": "C118 1.35, C115 1.50, Co85 2.13, Co92 2.22", "N120": "C118 1.34, C121 1.49, Co105 2.06"}, "bader_charges_e": {"Co85": 0.2, "Co113": 0.7, "N117": -1.2, "N120": -1.22, "sum over the atoms from the gas": -0.51}, "moments_muB": {"cell": 203.31, "Co85": 1.87, "Co113": 2.25, "N117": 0.04, "N120": 0.03}, "work_function_eV": 3.31, "dipole_e_Å": 1.5, "other_bonds_since_the_reactants": "Co92–N117, Co97–H127, Co104–Co113, Co105–Co113, Co105–N120, Co108–Co113 and Co109–Co113 formed"}, {"state": "the settled product", "bonded_neighbours_Å": {"Co85": "N117 2.12, 9 Co at 2.42 to 2.60", "Co113": "N147 1.98, N144 1.99, Co89 2.27, Co86 2.27, Co111 2.55", "N117": "C118 1.37, C115 1.49, Co85 2.12, Co92 2.13", "N120": "C118 1.32, C121 1.48, Co105 1.99"}, "bader_charges_e": {"Co85": 0.16, "Co113": 0.61, "N117": -1.2, "N120": -1.24}, "moments_muB": {"cell": 203.15, "Co85": 1.82, "Co113": 2.22, "N117": 0.05, "N120": 0.04}, "work_function_eV": 3.35, "dipole_e_Å": 1.47}], "notes_on_the_results": {"doubts": ["At the path's start Co113–N117 parted already. No saddle was located for that, and one may lie higher.", "In the saddle the molecule comes within 2.4 Å of its periodic image, so the values are those of a crowded layer."]}}], "rates": {"about": "Rates are by transition-state theory, from each named method's energies on r²SCAN+rVV10's structures, with a value for each temperature. The spread is the range of the methods' logarithms. rev-vdW-DF2 and optB88-vdW are close kin, so their agreement shows little. Gases are ideal, with their translation, rigid rotation, symmetry number and spin. Calculated vibrations are r²SCAN+rVV10's harmonic ones, of the whole molecule and of the surface's light atoms that it engages. A small imaginary one counts as real, and any under 50 cm⁻¹ is raised to that. Estimated vibrations come from a rule of ours, which turns a gas's rigid motions into soft vibrations and is fitted to calculated ones, so their prefactors are only typical ones. On 919 calculated states, most of them outside that fit, it misses the free energy's thermal part by 12% on average (about 13-fold in a rate at 280 °C), and by far more with bulky ligands, so it's shifted to match a like calculated state where there is one. Every site is taken to cover 0.2 nm², to match the calculated one, to ignore its neighbours and to trap each molecule that strikes it while it's empty. Desorption follows from that by detailed balance. “At once” marks a constant over kT/h, about 10¹³ s⁻¹, where this theory fails and no spread is given. A reaction's rate is how fast an unreacted site is converted for good, if that were its only reaction. A product can fall back until its by-product leaves, or until a further step uses it up, which is assumed to take a second. Only the time that a site spends unreacted is counted, so a rate can exceed that step's. An H atom that splits off an arriving molecule on a metal is assumed not to return. The rate includes the wait for a molecule, so it can't exceed the collisions, and methods that all reach that limit may still differ on the barrier. Tunnelling, other conformers and a weakly bound molecule's free gliding are left out, so the spread isn't the whole error. These are single steps on an ideal face, and not rates of growth.", "celsius": [150, 250, 350, 450], "gas_pressure_Pa": 10, "log10_collisions_with_a_site_per_second": [4.1, 4.1, 4.1, 4.0], "the_whole_molecule": {"vibrations": "calculated", "entropy_of_adsorption_J_per_mol_K_at_250_C_and_1_bar": -305, "desorption": {"log10_prefactor_per_second_at_250_C": 23.8, "arrhenius_activation_energy_eV_at_250_C": {"r²SCAN+rVV10": 3.01, "rev-vdW-DF2": 2.75, "optB88-vdW": 3.0}, "log10_rate_constant_per_second": {"r²SCAN+rVV10": [-12.1, -5.2, -0.6, 2.7], "rev-vdW-DF2": [-9.0, -2.7, 1.5, 4.6], "optB88-vdW": [-12.0, -5.1, -0.5, 2.8], "spread": [3.1, 2.5, 2.1, 1.9]}}, "log10_share_of_sites_taken_if_it_did_not_react": {"r²SCAN+rVV10": [0.0, 0.0, 0.0, 0.0], "rev-vdW-DF2": [0.0, 0.0, 0.0, -0.6], "optB88-vdW": [0.0, 0.0, 0.0, 0.0], "spread": [0.0, 0.0, 0.0, 0.6]}}, "reactions": [{"equation": "Co(iPr-amd)₂ → C₁₆H₃₃CoN₄* + H*, by C–H scission", "vibrations": "calculated and estimated", "over_its_transition_state_from_the_bound_molecule": {"log10_prefactor_per_second_at_250_C": 12.1, "arrhenius_activation_energy_eV_at_250_C": {"r²SCAN+rVV10": 0.21, "rev-vdW-DF2": 0.07, "optB88-vdW": 0.35}, "log10_rate_constant_per_second": {"r²SCAN+rVV10": [9.6, 10.0, 10.4, 10.6], "rev-vdW-DF2": [11.3, 11.4, 11.5, 11.6], "optB88-vdW": [8.0, 8.7, 9.3, 9.7], "spread": [3.3, 2.7, 2.2, 1.9]}}, "log10_reverse_rate_constant_per_second": {"r²SCAN+rVV10": [2.8, 4.1, 5.0, 5.7], "rev-vdW-DF2": [5.5, 6.3, 6.8, 7.2], "optB88-vdW": [4.5, 5.5, 6.2, 6.7], "spread": [2.7, 2.2, 1.8, 1.5]}, "log10_chance_that_a_colliding_molecule_reacts_before_it_leaves": {"r²SCAN+rVV10": [0.0, 0.0, 0.0, 0.0], "rev-vdW-DF2": [0.0, 0.0, 0.0, 0.0], "optB88-vdW": [0.0, 0.0, 0.0, 0.0], "spread": [0.0, 0.0, 0.0, 0.0]}, "log10_rate_per_site_per_second_if_it_were_the_only_reaction": {"r²SCAN+rVV10": [4.1, 4.1, 4.1, 4.0], "rev-vdW-DF2": [4.1, 4.1, 4.1, 4.0], "optB88-vdW": [4.1, 4.1, 4.1, 4.0], "spread": [0.0, 0.0, 0.0, 0.0]}}, {"equation": "Co(iPr-amd)₂ → Co(iPr-amd)* + iPr-amd*", "vibrations": "calculated", "over_its_transition_state_from_the_bound_molecule": {"log10_prefactor_per_second_at_250_C": 12.9, "arrhenius_activation_energy_eV_at_250_C": {"r²SCAN+rVV10": 0.21, "rev-vdW-DF2": 0.32, "optB88-vdW": 0.36}, "log10_rate_constant_per_second": {"r²SCAN+rVV10": [10.4, 10.8, 11.2, 11.4], "rev-vdW-DF2": [9.0, 9.8, 10.3, 10.6], "optB88-vdW": [8.6, 9.4, 10.0, 10.4], "spread": [1.8, 1.4, 1.2, 1.0]}}, "log10_reverse_rate_constant_per_second": {"r²SCAN+rVV10": [0.6, 2.5, 3.8, 4.7], "rev-vdW-DF2": [-1.8, 0.5, 2.1, 3.3], "optB88-vdW": [-1.5, 0.8, 2.3, 3.4], "spread": [2.4, 2.0, 1.7, 1.4]}, "log10_chance_that_a_colliding_molecule_reacts_before_it_leaves": {"r²SCAN+rVV10": [0.0, 0.0, 0.0, 0.0], "rev-vdW-DF2": [0.0, 0.0, 0.0, 0.0], "optB88-vdW": [0.0, 0.0, 0.0, 0.0], "spread": [0.0, 0.0, 0.0, 0.0]}, "log10_rate_per_site_per_second_if_it_were_the_only_reaction": {"r²SCAN+rVV10": [4.1, 4.1, 4.1, 4.0], "rev-vdW-DF2": [4.1, 4.1, 4.1, 4.0], "optB88-vdW": [4.1, 4.1, 4.1, 4.0], "spread": [0.0, 0.0, 0.0, 0.0]}}]}, "notes_on_the_results": {"doubts": ["The bound molecule has a bond far longer than in the gas (Co–N, by 31%), so it's only loosely called whole."]}, "run_times": ["placing of the adsorbate's starts, by geometry alone: 19 s on 4 vCPUs (AMD EPYC).", "relaxations with a learned potential, and not DFT, 2 runs (167 atoms): 3 to 60 s each on one shared H100.", "anneals by molecular dynamics, and relaxations with a learned potential, and not DFT, 4 runs (167 atoms): 29 to 50 s each on one shared H100.", "search for poses with the learned potential PET-MAD-S 1.6.0 and D3 (167 atoms): 3,128 s on 16 vCPUs (AMD EPYC).", "search for poses with the learned potential PET-OMat-S 1.0.0 and D3 (167 atoms): 2,180 s on 16 vCPUs (AMD EPYC).", "r²SCAN+rVV10 relaxation in our DFT code, with the learned potential PET-OMat choosing the steps, 11 runs (112 to 167 atoms): 457 to 4,411 s each on 60 vCPUs (AMD EPYC, Intel Xeon).", "r²SCAN+rVV10 single point in our DFT code, with a search for lower electronic states, 15 runs (112 to 167 atoms): 449 to 2,112 s each on 60 vCPUs (AMD EPYC, Intel Xeon).", "r²SCAN+rVV10 relaxation of a molecule in our DFT code, with the learned potential PET-MAD choosing the steps, 2 runs (55 atoms): 694 to 946 s each on 16 vCPUs (AMD EPYC, Intel Xeon).", "r²SCAN+rVV10 single point of a molecule in our DFT code, with a search for lower electronic states (55 atoms): 160 s on 16 vCPUs (Intel Xeon).", "search for the step's paths with the learned potential PET-OMat and D3(BJ), 2 runs (167 atoms): 3,667 to 10,648 s each on 16 vCPUs (AMD EPYC).", "r²SCAN+rVV10 search for saddles and their ends in our DFT code, with the learned potential PET-OMat choosing the steps, 7 runs (167 atoms): 14,773 to 27,521 s each on 60 vCPUs (AMD EPYC, Intel Xeon).", "rev-vdW-DF2 single point in our DFT code, with a search for lower electronic states, 5 runs (112 to 167 atoms): 175 to 814 s each on 60 vCPUs (AMD EPYC, Intel Xeon).", "optB88-vdW single point in our DFT code, with a search for lower electronic states, 5 runs (112 to 167 atoms): 282 to 880 s each on 60 vCPUs (AMD EPYC, Intel Xeon).", "RPBE single point in our DFT code, with a search for lower electronic states, 5 runs (112 to 167 atoms): 225 to 1,131 s each on 60 vCPUs (AMD EPYC, Intel Xeon).", "rev-vdW-DF2 single point of a molecule in our DFT code, with a search for lower electronic states (55 atoms): 55 s on 16 vCPUs (AMD EPYC).", "optB88-vdW single point of a molecule in our DFT code, with a search for lower electronic states (55 atoms): 94 s on 16 vCPUs (Intel Xeon).", "RPBE single point of a molecule in our DFT code, with a search for lower electronic states (55 atoms): 39 s on 16 vCPUs (AMD EPYC).", "rev-vdW-DF2 single points on 3 structures in our DFT code, with a search for lower electronic states, 3 runs (167 atoms): 949 to 2,534 s each on 60 vCPUs (AMD EPYC, Intel Xeon).", "optB88-vdW single points on 3 structures in our DFT code, with a search for lower electronic states, 3 runs (167 atoms): 958 to 1,431 s each on 60 vCPUs (AMD EPYC).", "RPBE single points on 3 structures in our DFT code, with a search for lower electronic states, 3 runs (167 atoms): 826 to 1,228 s each on 60 vCPUs (AMD EPYC).", "r²SCAN+rVV10 force constants by finite differences in our DFT code, 17 runs (112 to 167 atoms): 1,024 to 11,235 s each on 60 vCPUs (AMD EPYC).", "r²SCAN+rVV10 force constants by finite differences in our DFT code, 2 runs (55 atoms): 4,549 to 12,852 s each on 16 vCPUs (Intel Xeon)."]}